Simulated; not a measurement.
{"formula": "ZrPd2Cd", "space_group": "Fm-3m", "property": "optical response and colour of a metal", "method": {"name": "r²SCAN", "program": "dft", "known_error": "In our tests on 21 metals, its reflectance near 633 nm missed the measured one by 4 percentage points in the median, but by 19 to 28 in copper, TiN and AuAl₂, and in an earlier test by 38 in VN."}, "notes": ["The spectrum is that of independent particles, without local fields or spin–orbit coupling. The free electrons' damping isn't calculated, but taken as 0.1 eV. The transitions between bands are smeared by 0.1 eV, and their lifetimes, which would smooth peaks and dips, are left out.", "A reflectance is a flat surface's at normal incidence, and the colour is that of its mirror reflection in daylight. They and ε are means over polarisations. The film is free-standing and has that mean ε, and the sunlight is AM1.5G. The sphere is far smaller than the wavelength, and a value for a range is a mean over photon energy. The dip is the lowest clear local minimum from 390 to 750 nm, and its place is only rough.", "The lowest plasmon is taken as the first energy at which ε₁ rises through zero with an ε₂ under 2, or under 5 if that zero is sharp. The strongest peak of energy loss can lie far higher. Over 8 eV ε₁ often grazes zero, so the plasmon can be many eV wide, and another zero could have counted. Its energy hasn't been tested against measurement."], "structure": {"cell": {"a": 6.553}, "sites": [["Zr", "4a", 0, 0, 0], ["Pd", "8c", 0.25, 0.25, 0.25], ["Cd", "4b", 0.5, 0.5, 0.5]], "relaxed_in": "r²SCAN", "starting_structure": "a calculated one from the Open Quantum Materials Database"}, "values": {"unscreened_plasma_energy_of_free_electrons_eV": 5.2, "lowest_plasmon_eV": 12.0, "interband_onset_eV": null, "reflectance_percent": {"450 nm": 39, "550 nm": 39, "633 nm": 34, "650 nm": 33}, "permittivity_at_633_nm": {"ε1": 3.5, "ε2": 8.6}, "dip_in_reflectance": {"wavelength_nm": 660, "reflectance_percent": 33}, "interband_ε2": {"0.5 eV": 97, "0.75 eV": 55, "1 eV": 14, "1.25 eV": 6.4, "1.5 eV": 4.9, "2 eV": 9.0, "3 eV": 14, "5 eV": 11}, "colour_CIELAB": {"L*": 68, "a*": -3, "b*": -1, "C*": 3}, "sunlight_absorbed_by_an_opaque_piece_percent": 41, "daylight_through_a_10_nm_film_percent": 38, "absorption_of_a_small_sphere_in_water_um2_per_um3": {"400 to 700 nm": 16, "700 to 1350 nm": 11}, "mean_interband_ε2_from_800_to_2500_nm": 30}, "ground_state": {"method": "r²SCAN", "program": "dft", "energy_above_hull_meV_per_atom": 3, "magnetic_order": "none"}, "notes_on_the_results": {"notes": ["The mean ε₁ first rises through zero at 1.78 eV, but with an ε₂ of 6.6 that is too damped to count as a plasmon. The lowest zero that is sharp, or has little loss, is the plasmon at 12.00 eV.", "Up to 8 eV, the mean ε₂ of the transitions between bands has local peaks of 16 at 3.4 eV and 13 at 4.6 eV. It is already over 1 at 0.3 eV, the lowest energy that is looked at, so no onset is given. A clear window, in which it stays under 1 just above the plasmon, is looked for only where the plasmon lies under 5 eV.", "Between 0.5 and 5 eV, a small sphere of it in water absorbs with its most prominent peak at 1.65 eV, where its cross-section for each volume is 30 μm² per μm³ and ε is −3.5 + 5.9i. By 5 eV that cross-section has risen further, to 47. The sphere's plasmon needs ε₁ near −3.5 and a small ε₂."]}, "run_times": {"this_property": ["r²SCAN single point with independent-particle optics (4 atoms, 1,024 k-points, 73 bands, k·p interpolation between the k-points): 32 s on 4 vCPUs (Intel Xeon)."]}}